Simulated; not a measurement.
{"formula": "V2O5", "space_group": "Pmmn", "property": "each d shell's own U and V, and the gap and moments with them", "method": {"name": "linear response for U and V, starting from the crystal as relaxed in r²SCAN+rVV10", "program": "dft", "settings": {"element": "V"}, "run_in": "PBEsol+U+V", "as_run": ["The DFT code calculated U and V by linear response in PBEsol, without spin and with no atom moved, and repeated that until they were self-consistent."], "by_quantity": ["band gap: PBEsol with its own U and V"], "in_general": "U, the repulsion within a d shell, and V, that with the ligands' p shells, come from their occupations' response to shifted levels, self-consistently in PBEsol, on the ground state's structure and magnetic order. A U belongs to its functional and orbitals, here the 2+ ions'. Gaps missed measured ones by 0.7 eV on average. A 3d oxide's valence top can be falsely O p, as in LiCoO₂. The DFT code calculates the states, their responses and each U and V. Our own scripts take means, gaps and orbitals' shares from its outputs, and the middle of any V that it gives only as a range.", "caveats": ["U and V are calculated, but the orbitals on which they act were chosen here partly for giving gaps nearer to some measured ones, perhaps including this crystal's."]}, "notes": ["The DFT code calculated U and V by linear response in PBEsol, without spin and with no atom moved, and repeated that until they were self-consistent."], "structure": {"origin_choice": 2, "cell": {"a": 3.535, "b": 11.564, "c": 4.222}, "sites": [["V", "4e", 0.25, 0.1018, 0.1118], ["O", "2a", 0.25, 0.25, 1.0064], ["O", "4e", 0.25, 0.1032, 0.4852], ["O", "4e", 0.25, 0.5687, 0.9962]], "relaxed_in": "r²SCAN+rVV10", "starting_structure": "a measured one from the Crystallography Open Database"}, "values": {"mean_U_by_linear_response_in_eV": 6.87, "mean_V_to_the_ligands_by_linear_response_in_eV": 1.47, "band_gap_by_PBEsol+U+V_in_eV": 3.08, "largest_moment_of_an_atom_by_PBEsol+U+V_in_μB": 0, "d_share_of_the_valence-band_top_by_PBEsol+U+V_in_%": 3}, "notes_on_the_results": {"notes": ["U: V 6.87 eV. V: V–O 1.41 eV at 1.58 Å and 1.26 eV at 2.03 Å, with 1.54 to 1.59 eV at lengths between.", "Raising the d levels of one V atom drives electrons out of its shell at 0.459 per eV with the potential held, and at 0.118 once the other electrons have responded. U is roughly the difference of those two rates' reciprocals.", "Occupations of the natural d orbitals, out of 1: V, 3.03 electrons, 0.39, 0.31 × 3, 0.19 of each spin.", "Band gap: U and V give 3.08 eV, the same U alone gives 2.68 eV, and plain PBEsol gives 1.70 eV.", "Within 0.3 eV of the k-mesh's band edges, the valence band is 96% O p and 3% V d, and the conduction band 90% V d and 10% O p. Here d is counted on the 2+ ions' orbitals."]}, "run_times": {"this_calculation": ["PBEsol+U+V self-consistent Hubbard parameters by DFPT with ground states and bands (14 atoms, 12 k-points, 12-point q-mesh): 3.4 min on 16 vCPUs (Intel Xeon)."]}}